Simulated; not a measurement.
{"material": "amorphous Ge₀.₅Si₀.₅O₁.₂₂N₀.₅₂ on 4H-SiC", "family": "amorphous insulators on GaN and silicon carbide", "design": {"channel": "4H-SiC", "host": "Si", "guest": "Ge", "share": 0.5, "nitrogen": 0.3}, "what": "one periodic stack of amorphous Ge₀.₅Si₀.₅O₁.₂₂N₀.₅₂ and 4H-SiC(0001), with two interfaces", "formula": "C120Ge20H24N24O56Si140", "method": "Quenched from the melt with the learned potential PET-MAD, and partly relaxed in r²SCAN with the channel's inner planes held. The barriers use this stack's line-up, HSE06 edges for the channel, and dielectric-dependent PBE0 edges for the vibrating glass. The channel is two mirrored halves, whose backs are capped with hydrogen and face each other across a gap.", "check_against_measurements": {"summary": "Barriers for holes were compared with 18 photoemission values from three groups, mostly of simple oxides on GaN. A change of insulator within one group's values was 0.63 eV off, against 1.03 eV for predicting no change, but among the metal oxides alone it was hardly better than predicting no change. Barriers for electrons failed the same check (1.6 eV off, no better than no change), and oxynitrides, the interface's own dipole and the other properties are unchecked.", "properties": {"barrier for holes": {"bar": "missed, with an error in a change of 0.63 eV, where 0.5 was allowed and predicting no change gives 1.03", "least_change_taken_as_resolved": "0.65 eV"}}, "failed": {"barrier for electrons": "an error in a change of 1.63 eV, against a bar of 0.50 and 1.60 for predicting no change"}}, "known_limit": "Against 12 measured cases on GaN and SiC, ten of this method's conduction edges were within about 0.8 eV, as often high as low. MgO's was about 3 eV too low, and that of an oxide of Al and Ti 1.5 eV too high. So a change in the barrier for electrons between insulators was no better than predicting none.", "caveats": ["By our own rule, a cell is partly crystallised if its cations' strongest Bragg peak is over half a perfect crystal's. Glassy ones have 0.15 to 0.4 of it, and some lie between.", "The hybrid's gaps of these glasses can miss those of real films by about 2 eV either way. Silica's is 9.9 eV against a measured 8.9 (Afanas'ev and Stesmans, 2000), and MgO's barriers on GaN are 2.3 eV for holes and 0.1 for electrons, against a measured 1.2 and 2.8 (Supardan and colleagues, 2019)."], "against_photoemission": "This very pair wasn't compared. In the check's SiO₂ on 4H-SiC, the insulator's conduction edge over the channel's valence edge is 0.13 eV above one group's measured value, and the barrier for holes is 0.88 eV above one group's measured value. Nitrogen moves the valence edge, and this design may miss by another amount.", "quench_ps": 13.8, "partly_crystallised": false, "strongest_bragg_peak_of_the_cations": 0.189, "barriers_ev": {"electrons": 1.236, "holes": 1.048}, "r2scan_gap_at_one_k_point_ev": 0.737, "largest_force_left_ev_angstrom": 0.088, "structure_from_learned_potential": {"lattice_angstrom": [[9.228, 5.328, 0.0], [-9.228, 5.328, 0.0], [0.0, 0.0, 46.718]], "sites_fractional": [["Si", 0.9996, 0.5042, 0.5858], ["Si", 0.1658, 0.8379, 0.5874], ["Si", 0.9998, 0.0029, 0.5849], ["Si", 0.1662, 0.3384, 0.5851], ["Si", 0.3289, 0.6734, 0.589], ["Si", 0.3314, 0.1683, 0.5854], ["Si", 0.4995, 0.5035, 0.5861], ["Si", 0.667, 0.8382, 0.586], ["Si", 0.5049, 0.0076, 0.5881], ["Si", 0.667, 0.3387, 0.5861], ["Si", 0.8297, 0.6665, 0.5859], ["Si", 0.8348, 0.1765, 0.5869], ["C", 0.1654, 0.6719, 0.5738], ["C", 0.3344, 0.0024, 0.5737], ["C", 0.1647, 0.169, 0.5721], ["C", 0.334, 0.5078, 0.5739], ["C", 0.4989, 0.8367, 0.5746], ["C", 0.4987, 0.3356, 0.5729], ["C", 0.6651, 0.67, 0.5726], ["C", 0.8344, 0.0069, 0.5738], ["C", 0.6678, 0.1723, 0.5731], ["C", 0.8334, 0.5038, 0.5722], ["C", 0.9983, 0.8351, 0.5732], ["C", 0.0006, 0.3383, 0.5725], ["Si", 0.1666, 0.6677, 0.533], ["Si", 0.3339, 0.0002, 0.533], ["Si", 0.1661, 0.1668, 0.5321], ["Si", 0.334, 0.5023, 0.533], ["Si", 0.4993, 0.8335, 0.5334], ["Si", 0.4998, 0.3334, 0.5326], ["Si", 0.666, 0.6668, 0.5325], ["Si", 0.8337, 0.0016, 0.5327], ["Si", 0.6666, 0.1676, 0.5328], ["Si", 0.8333, 0.5007, 0.5323], ["Si", 0.9999, 0.8332, 0.5326], ["Si", 0.9998, 0.334, 0.5324], ["C", 0.1667, 0.5, 0.5193], ["C", 0.3333, 0.8333, 0.5193], ["C", 0.1667, 1.0, 0.5193], ["C", 0.3333, 0.3333, 0.5193], ["C", 0.5, 0.6667, 0.5193], ["C", 0.5, 0.1667, 0.5193], ["C", 0.6667, 0.5, 0.5193], ["C", 0.8333, 0.8333, 0.5193], ["C", 0.6667, 1.0, 0.5193], ["C", 0.8333, 0.3333, 0.5193], ["C", 0.0, 0.6667, 0.5193], ["C", 0.0, 0.1667, 0.5193], ["Si", 0.1667, 0.5, 0.4788], ["Si", 0.3333, 0.8333, 0.4788], ["Si", 0.1667, 1.0, 0.4788], ["Si", 0.3333, 0.3333, 0.4788], ["Si", 0.5, 0.6667, 0.4788], ["Si", 0.5, 0.1667, 0.4788], ["Si", 0.6667, 0.5, 0.4788], ["Si", 0.8333, 0.8333, 0.4788], ["Si", 0.6667, 1.0, 0.4788], ["Si", 0.8333, 0.3333, 0.4788], ["Si", 0.0, 0.6667, 0.4788], ["Si", 0.0, 0.1667, 0.4788], ["C", 0.1667, 0.6667, 0.4653], ["C", 0.3333, 0.0, 0.4653], ["C", 0.1667, 0.1667, 0.4653], ["C", 0.3333, 0.5, 0.4653], ["C", 0.5, 0.8333, 0.4653], ["C", 0.5, 0.3333, 0.4653], ["C", 0.6667, 0.6667, 0.4653], ["C", 0.8333, 0.0, 0.4653], ["C", 0.6667, 0.1667, 0.4653], ["C", 0.8333, 0.5, 0.4653], ["C", 0.0, 0.8333, 0.4653], ["C", 0.0, 0.3333, 0.4653], ["Si", 0.1667, 0.6667, 0.4249], ["Si", 0.3333, 0.0, 0.4249], ["Si", 0.1667, 0.1667, 0.4249], ["Si", 0.3333, 0.5, 0.4249], ["Si", 0.5, 0.8333, 0.4249], ["Si", 0.5, 0.3333, 0.4249], ["Si", 0.6667, 0.6667, 0.4249], ["Si", 0.8333, 0.0, 0.4249], ["Si", 0.6667, 0.1667, 0.4249], ["Si", 0.8333, 0.5, 0.4249], ["Si", 0.0, 0.8333, 0.4249], ["Si", 0.0, 0.3333, 0.4249], ["C", 1.0, 0.5, 0.4115], ["C", 0.1667, 0.8333, 0.4115], ["C", 0.0, 0.0, 0.4115], ["C", 0.1667, 0.3333, 0.4115], ["C", 0.3333, 0.6667, 0.4115], ["C", 0.3333, 0.1667, 0.4115], ["C", 0.5, 0.5, 0.4115], ["C", 0.6667, 0.8333, 0.4115], ["C", 0.5, 1.0, 0.4115], ["C", 0.6667, 0.3333, 0.4115], ["C", 0.8333, 0.6667, 0.4115], ["C", 0.8333, 0.1667, 0.4115], ["Si", 1.0, 0.5, 0.371], ["Si", 0.1667, 0.8333, 0.371], ["Si", 0.0, 0.0, 0.371], ["Si", 0.1667, 0.3333, 0.371], ["Si", 0.3333, 0.6667, 0.371], ["Si", 0.3333, 0.1667, 0.371], ["Si", 0.5, 0.5, 0.371], ["Si", 0.6667, 0.8333, 0.371], ["Si", 0.5, 1.0, 0.371], ["Si", 0.6667, 0.3333, 0.371], ["Si", 0.8333, 0.6667, 0.371], ["Si", 0.8333, 0.1667, 0.371], ["C", 0.1667, 0.6667, 0.3575], ["C", 0.3333, 0.0, 0.3575], ["C", 0.1667, 0.1667, 0.3575], ["C", 0.3333, 0.5, 0.3575], ["C", 0.5, 0.8333, 0.3575], ["C", 0.5, 0.3333, 0.3575], ["C", 0.6667, 0.6667, 0.3575], ["C", 0.8333, 0.0, 0.3575], ["C", 0.6667, 0.1667, 0.3575], ["C", 0.8333, 0.5, 0.3575], ["C", 0.0, 0.8333, 0.3575], ["C", 0.0, 0.3333, 0.3575], ["H", 0.1667, 0.6667, 0.3346], ["H", 0.3333, 0.0, 0.3346], ["H", 0.1667, 0.1667, 0.3346], ["H", 0.3333, 0.5, 0.3346], ["H", 0.5, 0.8333, 0.3346], ["H", 0.5, 0.3333, 0.3346], ["H", 0.6667, 0.6667, 0.3346], ["H", 0.8333, 0.0, 0.3346], ["H", 0.6667, 0.1667, 0.3346], ["H", 0.8333, 0.5, 0.3346], ["H", 0.0, 0.8333, 0.3346], ["H", 0.0, 0.3333, 0.3346], ["Si", 0.0039, 0.5056, 0.9998], ["Si", 0.1679, 0.8346, 0.0025], ["Si", 0.0044, 0.9987, 0.9978], ["Si", 0.1628, 0.3307, 0.9993], ["Si", 0.3328, 0.67, 0.0027], ["Si", 0.3403, 0.1739, 0.999], ["Si", 0.5036, 0.5015, 0.0002], ["Si", 0.6586, 0.8263, 0.9995], ["Si", 0.5015, 0.0017, 0.0017], ["Si", 0.6757, 0.3356, 0.9999], ["Si", 0.8308, 0.6661, 0.999], ["Si", 0.8307, 0.1599, 0.9975], ["C", 0.1663, 0.6678, 0.0156], ["C", 0.3347, 0.0041, 0.0132], ["C", 0.1689, 0.1674, 0.0126], ["C", 0.3322, 0.4985, 0.0124], ["C", 0.4997, 0.8346, 0.0151], ["C", 0.5067, 0.3362, 0.013], ["C", 0.6667, 0.667, 0.0138], ["C", 0.8333, 0.9957, 0.0116], ["C", 0.6707, 0.1671, 0.0134], ["C", 0.8374, 0.5038, 0.0132], ["C", 0.9994, 0.8334, 0.0127], ["C", 0.9964, 0.3321, 0.0117], ["Si", 0.1662, 0.6667, 0.055], ["Si", 0.3337, 0.0011, 0.054], ["Si", 0.1669, 0.1667, 0.0534], ["Si", 0.3329, 0.4992, 0.0537], ["Si", 0.5005, 0.8338, 0.0547], ["Si", 0.5013, 0.3338, 0.0537], ["Si", 0.6671, 0.667, 0.0539], ["Si", 0.8334, 0.9992, 0.053], ["Si", 0.6684, 0.167, 0.0538], ["Si", 0.8342, 0.5009, 0.0537], ["Si", 0.9993, 0.8336, 0.0537], ["Si", 0.9986, 0.3326, 0.0532], ["C", 0.1667, 0.5, 0.0673], ["C", 0.3333, 0.8333, 0.0673], ["C", 0.1667, 1.0, 0.0673], ["C", 0.3333, 0.3333, 0.0673], ["C", 0.5, 0.6667, 0.0673], ["C", 0.5, 0.1667, 0.0673], ["C", 0.6667, 0.5, 0.0673], ["C", 0.8333, 0.8333, 0.0673], ["C", 0.6667, 1.0, 0.0673], ["C", 0.8333, 0.3333, 0.0673], ["C", 0.0, 0.6667, 0.0673], ["C", 0.0, 0.1667, 0.0673], ["Si", 0.1667, 0.5, 0.1078], ["Si", 0.3333, 0.8333, 0.1078], ["Si", 0.1667, 1.0, 0.1078], ["Si", 0.3333, 0.3333, 0.1078], ["Si", 0.5, 0.6667, 0.1078], ["Si", 0.5, 0.1667, 0.1078], ["Si", 0.6667, 0.5, 0.1078], ["Si", 0.8333, 0.8333, 0.1078], ["Si", 0.6667, 1.0, 0.1078], ["Si", 0.8333, 0.3333, 0.1078], ["Si", 0.0, 0.6667, 0.1078], ["Si", 0.0, 0.1667, 0.1078], ["C", 0.1667, 0.6667, 0.1213], ["C", 0.3333, 0.0, 0.1213], ["C", 0.1667, 0.1667, 0.1213], ["C", 0.3333, 0.5, 0.1213], ["C", 0.5, 0.8333, 0.1213], ["C", 0.5, 0.3333, 0.1213], ["C", 0.6667, 0.6667, 0.1213], ["C", 0.8333, 0.0, 0.1213], ["C", 0.6667, 0.1667, 0.1213], ["C", 0.8333, 0.5, 0.1213], ["C", 0.0, 0.8333, 0.1213], ["C", 0.0, 0.3333, 0.1213], ["Si", 0.1667, 0.6667, 0.1617], ["Si", 0.3333, 0.0, 0.1617], ["Si", 0.1667, 0.1667, 0.1617], ["Si", 0.3333, 0.5, 0.1617], ["Si", 0.5, 0.8333, 0.1617], ["Si", 0.5, 0.3333, 0.1617], ["Si", 0.6667, 0.6667, 0.1617], ["Si", 0.8333, 0.0, 0.1617], ["Si", 0.6667, 0.1667, 0.1617], ["Si", 0.8333, 0.5, 0.1617], ["Si", 0.0, 0.8333, 0.1617], ["Si", 0.0, 0.3333, 0.1617], ["C", 1.0, 0.5, 0.175], ["C", 0.1667, 0.8333, 0.175], ["C", 0.0, 0.0, 0.175], ["C", 0.1667, 0.3333, 0.175], ["C", 0.3333, 0.6667, 0.175], ["C", 0.3333, 0.1667, 0.175], ["C", 0.5, 0.5, 0.175], ["C", 0.6667, 0.8333, 0.175], ["C", 0.5, 1.0, 0.175], ["C", 0.6667, 0.3333, 0.175], ["C", 0.8333, 0.6667, 0.175], ["C", 0.8333, 0.1667, 0.175], ["Si", 1.0, 0.5, 0.2156], ["Si", 0.1667, 0.8333, 0.2156], ["Si", 0.0, 0.0, 0.2156], ["Si", 0.1667, 0.3333, 0.2156], ["Si", 0.3333, 0.6667, 0.2156], ["Si", 0.3333, 0.1667, 0.2156], ["Si", 0.5, 0.5, 0.2156], ["Si", 0.6667, 0.8333, 0.2156], ["Si", 0.5, 1.0, 0.2156], ["Si", 0.6667, 0.3333, 0.2156], ["Si", 0.8333, 0.6667, 0.2156], ["Si", 0.8333, 0.1667, 0.2156], ["C", 0.1667, 0.6667, 0.2291], ["C", 0.3333, 0.0, 0.2291], ["C", 0.1667, 0.1667, 0.2291], ["C", 0.3333, 0.5, 0.2291], ["C", 0.5, 0.8333, 0.2291], ["C", 0.5, 0.3333, 0.2291], ["C", 0.6667, 0.6667, 0.2291], ["C", 0.8333, 0.0, 0.2291], ["C", 0.6667, 0.1667, 0.2291], ["C", 0.8333, 0.5, 0.2291], ["C", 0.0, 0.8333, 0.2291], ["C", 0.0, 0.3333, 0.2291], ["H", 0.1667, 0.6667, 0.252], ["H", 0.3333, 0.0, 0.252], ["H", 0.1667, 0.1667, 0.252], ["H", 0.3333, 0.5, 0.252], ["H", 0.5, 0.8333, 0.252], ["H", 0.5, 0.3333, 0.252], ["H", 0.6667, 0.6667, 0.252], ["H", 0.8333, 0.0, 0.252], ["H", 0.6667, 0.1667, 0.252], ["H", 0.8333, 0.5, 0.252], ["H", 0.0, 0.8333, 0.252], ["H", 0.0, 0.3333, 0.252], ["O", 0.8394, 0.1995, 0.6219], ["O", 0.997, 0.1426, 0.6843], ["O", 0.0676, 0.6198, 0.7374], ["Ge", 0.8424, 0.3533, 0.6378], ["N", 0.0221, 0.0133, 0.96], ["N", 0.8933, 0.2017, 0.8712], ["Si", 0.6601, 0.4986, 0.6374], ["Ge", 0.9935, 0.3954, 0.8851], ["N", 0.9564, 0.4594, 0.8491], ["Si", 0.0552, 0.6877, 0.7043], ["Si", 0.3289, 0.8851, 0.7059], ["N", 0.6153, 0.8055, 0.9632], ["Ge", 0.6352, 0.9732, 0.948], ["Ge", 0.2336, 0.7581, 0.6482], ["N", 0.2757, 0.0096, 0.9185], ["O", 0.1629, 0.0423, 0.6702], ["O", 0.674, 0.6928, 0.9209], ["Ge", 0.9908, 0.9113, 0.8418], ["Si", 0.5305, 0.112, 0.8053], ["Si", 0.8097, 0.6676, 0.9288], ["N", 0.3687, 0.8973, 0.6706], ["O", 0.75, 0.7941, 0.7744], ["O", 0.2339, 0.6837, 0.8342], ["Ge", 0.3575, 0.8974, 0.9083], ["O", 0.3392, 0.3257, 0.8147], ["Ge", 0.5483, 0.1738, 0.7506], ["O", 0.3145, 0.6796, 0.9682], ["N", 0.1184, 0.8849, 0.7701], ["O", 0.6883, 0.8509, 0.621], ["O", 0.18, 0.4757, 0.8897], ["O", 0.1273, 0.3876, 0.8185], ["Si", 0.0031, 0.1586, 0.9476], ["O", 0.3061, 0.7335, 0.7685], ["Ge", 0.5503, 0.033, 0.6605], ["O", 0.2237, 0.7218, 0.9202], ["O", 0.0018, 0.9819, 0.6224], ["O", 0.6588, 0.1944, 0.8297], ["O", 0.2304, 0.213, 0.7186], ["O", 0.566, 0.2138, 0.9169], ["O", 0.1646, 0.8589, 0.7082], ["O", 0.4034, 0.3848, 0.7591], ["O", 0.5209, 0.0178, 0.6224], ["O", 0.1252, 0.857, 0.8416], ["O", 0.7039, 0.3404, 0.9657], ["O", 0.9958, 0.4991, 0.621], ["Si", 0.2329, 0.6137, 0.7413], ["Si", 0.2404, 0.3216, 0.7451], ["Ge", 0.2539, 0.3915, 0.9122], ["N", 0.4384, 0.0031, 0.7309], ["O", 0.5381, 0.9328, 0.9154], ["N", 0.8285, 0.1307, 0.9588], ["Si", 0.4642, 0.3744, 0.7901], ["O", 0.0323, 0.5383, 0.9646], ["Ge", 0.3258, 0.3374, 0.6356], ["O", 0.8494, 0.7592, 0.8225], ["N", 0.0697, 0.2073, 0.9136], ["O", 0.1261, 0.1896, 0.7668], ["O", 0.6549, 0.3188, 0.7268], ["O", 0.3568, 0.1966, 0.9645], ["O", 0.6714, 0.6686, 0.7219], ["N", 0.5016, 0.4864, 0.6236], ["Ge", 0.029, 0.6917, 0.7724], ["Si", 0.1738, 0.2613, 0.8259], ["O", 0.2809, 0.3283, 0.6708], ["O", 0.3102, 0.7254, 0.714], ["Si", 0.2724, 0.8511, 0.8419], ["O", 0.0445, 0.5618, 0.7938], ["N", 0.9416, 0.9596, 0.8736], ["O", 0.5113, 0.0093, 0.9669], ["O", 0.8269, 0.9551, 0.7273], ["Ge", 0.8201, 0.8228, 0.6376], ["O", 0.8194, 0.6619, 0.9646], ["Si", 0.1627, 0.1797, 0.6871], ["O", 0.1665, 0.8218, 0.9668], ["Si", 0.7589, 0.6726, 0.7944], ["N", 0.8087, 0.8217, 0.675], ["N", 0.1657, 0.8537, 0.6249], ["O", 0.8383, 0.3664, 0.6748], ["Si", 0.171, 0.0091, 0.6372], ["N", 0.6911, 0.0385, 0.6798], ["O", 0.5148, 0.515, 0.9655], ["Ge", 0.8194, 0.9952, 0.6906], ["N", 0.2053, 0.452, 0.7397], ["O", 0.3902, 0.9746, 0.8195], ["O", 0.385, 0.5667, 0.9256], ["O", 0.5336, 0.1877, 0.6714], ["N", 0.5933, 0.0585, 0.7766], ["Si", 0.1789, 0.6824, 0.953], ["N", 0.6625, 0.5004, 0.6743], ["Ge", 0.0904, 0.0237, 0.7811], ["Si", 0.0122, 0.1329, 0.8791], ["O", 0.5995, 0.5309, 0.8], ["O", 0.0957, 0.6421, 0.6734], ["O", 0.361, 0.8921, 0.8715], ["O", 0.7402, 0.5062, 0.9152], ["O", 0.8957, 0.37, 0.9168], ["Ge", 0.4695, 0.8918, 0.7578], ["N", 0.8059, 0.6584, 0.6231], ["O", 0.8914, 0.6496, 0.7056], ["O", 0.1623, 0.2438, 0.8606], ["O", 0.8409, 0.6093, 0.7746], ["N", 0.5045, 0.236, 0.7852], ["Si", 0.7546, 0.6608, 0.6939], ["N", 0.067, 0.0736, 0.8165], ["O", 0.3747, 0.3239, 0.909], ["N", 0.3059, 0.1634, 0.6221], ["O", 0.1766, 0.3416, 0.6198], ["N", 0.6844, 0.362, 0.623], ["N", 0.9746, 0.7685, 0.916], ["Ge", 0.8318, 0.2648, 0.8421], ["Si", 0.1014, 0.5287, 0.8234], ["Ge", 0.669, 0.3379, 0.6891], ["O", 0.5518, 0.8026, 0.7432], ["Ge", 0.3987, 0.1954, 0.9279], ["O", 0.1326, 0.3086, 0.9641], ["Si", 0.7027, 0.8067, 0.7421], ["Ge", 0.0906, 0.9216, 0.9342], ["O", 0.3101, 0.683, 0.6241], ["Si", 0.5396, 0.6432, 0.9427], ["Ge", 0.7335, 0.3557, 0.929]]}, "structure_after_r2scan": {"lattice_angstrom": [[9.228, 5.328, 0.0], [-9.228, 5.328, 0.0], [0.0, 0.0, 46.718]], "sites_fractional": [["Si", 0.9994, 0.5002, 0.5859], ["Si", 0.1662, 0.8335, 0.5875], ["Si", 0.9995, 0.9989, 0.5854], ["Si", 0.1658, 0.3348, 0.5854], ["Si", 0.3289, 0.6686, 0.5886], ["Si", 0.3308, 0.1639, 0.5857], ["Si", 0.4989, 0.4991, 0.5867], ["Si", 0.6672, 0.8346, 0.5865], ["Si", 0.505, 0.0032, 0.5883], ["Si", 0.6667, 0.3341, 0.5862], ["Si", 0.8288, 0.6618, 0.5862], ["Si", 0.8348, 0.1723, 0.5869], ["C", 0.1651, 0.668, 0.5737], ["C", 0.3346, 0.9988, 0.5738], ["C", 0.1642, 0.1656, 0.5723], ["C", 0.3339, 0.5038, 0.5739], ["C", 0.4992, 0.8332, 0.5746], ["C", 0.4983, 0.332, 0.573], ["C", 0.6646, 0.6665, 0.5729], ["C", 0.8344, 0.0032, 0.574], ["C", 0.6673, 0.1681, 0.5731], ["C", 0.8331, 0.5, 0.5723], ["C", 0.9981, 0.8314, 0.5735], ["C", 0.0008, 0.3349, 0.5725], ["Si", 0.1664, 0.6671, 0.533], ["Si", 0.334, 0.9997, 0.5331], ["Si", 0.1656, 0.1661, 0.5323], ["Si", 0.334, 0.5016, 0.5331], ["Si", 0.4995, 0.8329, 0.5334], ["Si", 0.4998, 0.3327, 0.5327], ["Si", 0.6656, 0.6662, 0.5327], ["Si", 0.8339, 0.0012, 0.5329], ["Si", 0.6666, 0.167, 0.5329], ["Si", 0.8334, 0.5002, 0.5324], ["Si", 0.9997, 0.8325, 0.5328], ["Si", 1.0, 0.3334, 0.5325], ["C", 0.1667, 0.5, 0.5193], ["C", 0.3333, 0.8333, 0.5193], ["C", 0.1667, 1.0, 0.5193], ["C", 0.3333, 0.3333, 0.5193], ["C", 0.5, 0.6667, 0.5193], ["C", 0.5, 0.1667, 0.5193], ["C", 0.6667, 0.5, 0.5193], ["C", 0.8333, 0.8333, 0.5193], ["C", 0.6667, 1.0, 0.5193], ["C", 0.8333, 0.3333, 0.5193], ["C", 0.0, 0.6667, 0.5193], ["C", 0.0, 0.1667, 0.5193], ["Si", 0.1667, 0.5, 0.4788], ["Si", 0.3333, 0.8333, 0.4788], ["Si", 0.1667, 1.0, 0.4788], ["Si", 0.3333, 0.3333, 0.4788], ["Si", 0.5, 0.6667, 0.4788], ["Si", 0.5, 0.1667, 0.4788], ["Si", 0.6667, 0.5, 0.4788], ["Si", 0.8333, 0.8333, 0.4788], ["Si", 0.6667, 1.0, 0.4788], ["Si", 0.8333, 0.3333, 0.4788], ["Si", 0.0, 0.6667, 0.4788], ["Si", 0.0, 0.1667, 0.4788], ["C", 0.1667, 0.6667, 0.4653], ["C", 0.3333, 0.0, 0.4653], ["C", 0.1667, 0.1667, 0.4653], ["C", 0.3333, 0.5, 0.4653], ["C", 0.5, 0.8333, 0.4653], ["C", 0.5, 0.3333, 0.4653], ["C", 0.6667, 0.6667, 0.4653], ["C", 0.8333, 0.0, 0.4653], ["C", 0.6667, 0.1667, 0.4653], ["C", 0.8333, 0.5, 0.4653], ["C", 0.0, 0.8333, 0.4653], ["C", 0.0, 0.3333, 0.4653], ["Si", 0.1667, 0.6667, 0.4249], ["Si", 0.3333, 0.0, 0.4249], ["Si", 0.1667, 0.1667, 0.4249], ["Si", 0.3333, 0.5, 0.4249], ["Si", 0.5, 0.8333, 0.4249], ["Si", 0.5, 0.3333, 0.4249], ["Si", 0.6667, 0.6667, 0.4249], ["Si", 0.8333, 0.0, 0.4249], ["Si", 0.6667, 0.1667, 0.4249], ["Si", 0.8333, 0.5, 0.4249], ["Si", 0.0, 0.8333, 0.4249], ["Si", 0.0, 0.3333, 0.4249], ["C", 1.0, 0.5, 0.4115], ["C", 0.1667, 0.8333, 0.4115], ["C", 0.0, 0.0, 0.4115], ["C", 0.1667, 0.3333, 0.4115], ["C", 0.3333, 0.6667, 0.4115], ["C", 0.3333, 0.1667, 0.4115], ["C", 0.5, 0.5, 0.4115], ["C", 0.6667, 0.8333, 0.4115], ["C", 0.5, 1.0, 0.4115], ["C", 0.6667, 0.3333, 0.4115], ["C", 0.8333, 0.6667, 0.4115], ["C", 0.8333, 0.1667, 0.4115], ["Si", 1.0, 0.5, 0.371], ["Si", 0.1667, 0.8333, 0.371], ["Si", 0.0, 0.0, 0.371], ["Si", 0.1667, 0.3333, 0.371], ["Si", 0.3333, 0.6667, 0.371], ["Si", 0.3333, 0.1667, 0.371], ["Si", 0.5, 0.5, 0.371], ["Si", 0.6667, 0.8333, 0.371], ["Si", 0.5, 1.0, 0.371], ["Si", 0.6667, 0.3333, 0.371], ["Si", 0.8333, 0.6667, 0.371], ["Si", 0.8333, 0.1667, 0.371], ["C", 0.1667, 0.6667, 0.3575], ["C", 0.3333, 0.0, 0.3575], ["C", 0.1667, 0.1667, 0.3575], ["C", 0.3333, 0.5, 0.3575], ["C", 0.5, 0.8333, 0.3575], ["C", 0.5, 0.3333, 0.3575], ["C", 0.6667, 0.6667, 0.3575], ["C", 0.8333, 0.0, 0.3575], ["C", 0.6667, 0.1667, 0.3575], ["C", 0.8333, 0.5, 0.3575], ["C", 0.0, 0.8333, 0.3575], ["C", 0.0, 0.3333, 0.3575], ["H", 0.1667, 0.6667, 0.3346], ["H", 0.3333, 0.0, 0.3346], ["H", 0.1667, 0.1667, 0.3346], ["H", 0.3333, 0.5, 0.3346], ["H", 0.5, 0.8333, 0.3346], ["H", 0.5, 0.3333, 0.3346], ["H", 0.6667, 0.6667, 0.3346], ["H", 0.8333, 0.0, 0.3346], ["H", 0.6667, 0.1667, 0.3346], ["H", 0.8333, 0.5, 0.3346], ["H", 0.0, 0.8333, 0.3346], ["H", 0.0, 0.3333, 0.3346], ["Si", 0.0025, 0.5034, 0.9999], ["Si", 0.1666, 0.8323, 0.0025], ["Si", 0.0034, 0.9963, 0.9981], ["Si", 0.1616, 0.3286, 0.9993], ["Si", 0.3314, 0.6682, 0.0025], ["Si", 0.3391, 0.1717, 0.999], ["Si", 0.5024, 0.4999, 0.0002], ["Si", 0.6574, 0.8241, 0.9996], ["Si", 0.5002, 0.0, 0.0016], ["Si", 0.6746, 0.3336, 0.9997], ["Si", 0.8295, 0.6639, 0.9993], ["Si", 0.8297, 0.1581, 0.9975], ["C", 0.1652, 0.6661, 0.0156], ["C", 0.3334, 0.002, 0.0132], ["C", 0.1683, 0.1658, 0.0127], ["C", 0.3311, 0.497, 0.0124], ["C", 0.4985, 0.833, 0.015], ["C", 0.5057, 0.3345, 0.0128], ["C", 0.6657, 0.6652, 0.014], ["C", 0.8325, 0.9942, 0.0117], ["C", 0.6693, 0.1654, 0.0134], ["C", 0.8359, 0.5017, 0.0132], ["C", 0.9985, 0.831, 0.0129], ["C", 0.9958, 0.3308, 0.0118], ["Si", 0.1659, 0.6664, 0.0549], ["Si", 0.3334, 0.0008, 0.0539], ["Si", 0.1669, 0.1664, 0.0533], ["Si", 0.3326, 0.4988, 0.0535], ["Si", 0.5, 0.8335, 0.0545], ["Si", 0.5013, 0.3336, 0.0535], ["Si", 0.6667, 0.6668, 0.0539], ["Si", 0.8331, 0.9987, 0.053], ["Si", 0.6681, 0.1667, 0.0537], ["Si", 0.8339, 0.5005, 0.0537], ["Si", 0.9991, 0.8331, 0.0537], ["Si", 0.9982, 0.3323, 0.0532], ["C", 0.1667, 0.5, 0.0673], ["C", 0.3333, 0.8333, 0.0673], ["C", 0.1667, 1.0, 0.0673], ["C", 0.3333, 0.3333, 0.0673], ["C", 0.5, 0.6667, 0.0673], ["C", 0.5, 0.1667, 0.0673], ["C", 0.6667, 0.5, 0.0673], ["C", 0.8333, 0.8333, 0.0673], ["C", 0.6667, 1.0, 0.0673], ["C", 0.8333, 0.3333, 0.0673], ["C", 0.0, 0.6667, 0.0673], ["C", 0.0, 0.1667, 0.0673], ["Si", 0.1667, 0.5, 0.1078], ["Si", 0.3333, 0.8333, 0.1078], ["Si", 0.1667, 1.0, 0.1078], ["Si", 0.3333, 0.3333, 0.1078], ["Si", 0.5, 0.6667, 0.1078], ["Si", 0.5, 0.1667, 0.1078], ["Si", 0.6667, 0.5, 0.1078], ["Si", 0.8333, 0.8333, 0.1078], ["Si", 0.6667, 1.0, 0.1078], ["Si", 0.8333, 0.3333, 0.1078], ["Si", 0.0, 0.6667, 0.1078], ["Si", 0.0, 0.1667, 0.1078], ["C", 0.1667, 0.6667, 0.1213], ["C", 0.3333, 0.0, 0.1213], ["C", 0.1667, 0.1667, 0.1213], ["C", 0.3333, 0.5, 0.1213], ["C", 0.5, 0.8333, 0.1213], ["C", 0.5, 0.3333, 0.1213], ["C", 0.6667, 0.6667, 0.1213], ["C", 0.8333, 0.0, 0.1213], ["C", 0.6667, 0.1667, 0.1213], ["C", 0.8333, 0.5, 0.1213], ["C", 0.0, 0.8333, 0.1213], ["C", 0.0, 0.3333, 0.1213], ["Si", 0.1667, 0.6667, 0.1617], ["Si", 0.3333, 0.0, 0.1617], ["Si", 0.1667, 0.1667, 0.1617], ["Si", 0.3333, 0.5, 0.1617], ["Si", 0.5, 0.8333, 0.1617], ["Si", 0.5, 0.3333, 0.1617], ["Si", 0.6667, 0.6667, 0.1617], ["Si", 0.8333, 0.0, 0.1617], ["Si", 0.6667, 0.1667, 0.1617], ["Si", 0.8333, 0.5, 0.1617], ["Si", 0.0, 0.8333, 0.1617], ["Si", 0.0, 0.3333, 0.1617], ["C", 1.0, 0.5, 0.175], ["C", 0.1667, 0.8333, 0.175], ["C", 0.0, 0.0, 0.175], ["C", 0.1667, 0.3333, 0.175], ["C", 0.3333, 0.6667, 0.175], ["C", 0.3333, 0.1667, 0.175], ["C", 0.5, 0.5, 0.175], ["C", 0.6667, 0.8333, 0.175], ["C", 0.5, 1.0, 0.175], ["C", 0.6667, 0.3333, 0.175], ["C", 0.8333, 0.6667, 0.175], ["C", 0.8333, 0.1667, 0.175], ["Si", 1.0, 0.5, 0.2156], ["Si", 0.1667, 0.8333, 0.2156], ["Si", 0.0, 0.0, 0.2156], ["Si", 0.1667, 0.3333, 0.2156], ["Si", 0.3333, 0.6667, 0.2156], ["Si", 0.3333, 0.1667, 0.2156], ["Si", 0.5, 0.5, 0.2156], ["Si", 0.6667, 0.8333, 0.2156], ["Si", 0.5, 1.0, 0.2156], ["Si", 0.6667, 0.3333, 0.2156], ["Si", 0.8333, 0.6667, 0.2156], ["Si", 0.8333, 0.1667, 0.2156], ["C", 0.1667, 0.6667, 0.2291], ["C", 0.3333, 0.0, 0.2291], ["C", 0.1667, 0.1667, 0.2291], ["C", 0.3333, 0.5, 0.2291], ["C", 0.5, 0.8333, 0.2291], ["C", 0.5, 0.3333, 0.2291], ["C", 0.6667, 0.6667, 0.2291], ["C", 0.8333, 0.0, 0.2291], ["C", 0.6667, 0.1667, 0.2291], ["C", 0.8333, 0.5, 0.2291], ["C", 0.0, 0.8333, 0.2291], ["C", 0.0, 0.3333, 0.2291], ["H", 0.1667, 0.6667, 0.252], ["H", 0.3333, 0.0, 0.252], ["H", 0.1667, 0.1667, 0.252], ["H", 0.3333, 0.5, 0.252], ["H", 0.5, 0.8333, 0.252], ["H", 0.5, 0.3333, 0.252], ["H", 0.6667, 0.6667, 0.252], ["H", 0.8333, 0.0, 0.252], ["H", 0.6667, 0.1667, 0.252], ["H", 0.8333, 0.5, 0.252], ["H", 0.0, 0.8333, 0.252], ["H", 0.0, 0.3333, 0.252], ["O", 0.8399, 0.1939, 0.6218], ["O", 0.9991, 0.1242, 0.6884], ["O", 0.0681, 0.5965, 0.7365], ["Ge", 0.843, 0.3467, 0.6379], ["N", 0.0209, 0.0087, 0.9603], ["N", 0.8884, 0.1817, 0.872], ["Si", 0.6587, 0.4892, 0.638], ["Ge", 0.9905, 0.3789, 0.8843], ["N", 0.9534, 0.4341, 0.8475], ["Si", 0.0586, 0.6711, 0.7042], ["Si", 0.3357, 0.8615, 0.706], ["N", 0.6132, 0.8022, 0.9632], ["Ge", 0.6339, 0.9697, 0.9479], ["Ge", 0.2349, 0.7476, 0.6479], ["N", 0.2755, 0.0026, 0.9187], ["O", 0.1639, 0.0281, 0.6707], ["O", 0.6734, 0.6901, 0.9212], ["Ge", 0.9898, 0.8913, 0.8429], ["Si", 0.5255, 0.086, 0.8056], ["Si", 0.8083, 0.664, 0.9292], ["N", 0.3762, 0.8765, 0.6708], ["O", 0.7573, 0.7723, 0.7752], ["O", 0.2294, 0.6612, 0.8346], ["Ge", 0.3553, 0.8891, 0.9079], ["O", 0.3435, 0.3017, 0.8158], ["Ge", 0.5515, 0.1492, 0.7507], ["O", 0.312, 0.6776, 0.9681], ["N", 0.1232, 0.8611, 0.7707], ["O", 0.6892, 0.8459, 0.6215], ["O", 0.1763, 0.4655, 0.89], ["O", 0.1348, 0.3686, 0.8183], ["Si", 0.0012, 0.1529, 0.9477], ["O", 0.3004, 0.7088, 0.7683], ["Ge", 0.5545, 0.0188, 0.6606], ["O", 0.2203, 0.7151, 0.9201], ["O", 0.0014, 0.9743, 0.623], ["O", 0.6489, 0.1648, 0.8313], ["O", 0.2442, 0.1978, 0.719], ["O", 0.5653, 0.2088, 0.917], ["O", 0.1733, 0.8406, 0.7088], ["O", 0.4085, 0.371, 0.7605], ["O", 0.5205, 0.01, 0.6225], ["O", 0.1204, 0.8325, 0.8435], ["O", 0.7067, 0.3355, 0.9657], ["O", 0.9952, 0.4936, 0.621], ["Si", 0.2327, 0.5891, 0.7409], ["Si", 0.2468, 0.3019, 0.7458], ["Ge", 0.2529, 0.3847, 0.9125], ["N", 0.4485, 0.9776, 0.7308], ["O", 0.5363, 0.9262, 0.9154], ["N", 0.8268, 0.1249, 0.9589], ["Si", 0.4682, 0.3531, 0.7909], ["O", 0.0299, 0.5343, 0.9647], ["Ge", 0.3226, 0.3288, 0.6363], ["O", 0.8498, 0.7375, 0.8238], ["N", 0.0697, 0.1981, 0.9138], ["O", 0.1366, 0.1667, 0.7674], ["O", 0.6561, 0.2967, 0.727], ["O", 0.3552, 0.192, 0.9644], ["O", 0.6752, 0.6495, 0.7229], ["N", 0.4996, 0.4775, 0.6243], ["Ge", 0.0329, 0.6684, 0.7724], ["Si", 0.1772, 0.2399, 0.8262], ["O", 0.2752, 0.314, 0.6715], ["O", 0.3134, 0.7001, 0.7138], ["Si", 0.2679, 0.8284, 0.8421], ["O", 0.0483, 0.5348, 0.7925], ["N", 0.9413, 0.9441, 0.8742], ["O", 0.5113, 0.0072, 0.9669], ["O", 0.8157, 0.9359, 0.7289], ["Ge", 0.8177, 0.8138, 0.6383], ["O", 0.8169, 0.6588, 0.965], ["Si", 0.1654, 0.1641, 0.6886], ["O", 0.1643, 0.818, 0.9667], ["Si", 0.7631, 0.6501, 0.7955], ["N", 0.8062, 0.808, 0.6759], ["N", 0.1672, 0.8463, 0.6252], ["O", 0.8403, 0.3573, 0.6749], ["Si", 0.1711, 0.0004, 0.6375], ["N", 0.7026, 0.0365, 0.6791], ["O", 0.5132, 0.5124, 0.9656], ["Ge", 0.8177, 0.9806, 0.6922], ["N", 0.2028, 0.4261, 0.7401], ["O", 0.3825, 0.9504, 0.8193], ["O", 0.3837, 0.5615, 0.9255], ["O", 0.5338, 0.1709, 0.6716], ["N", 0.5919, 0.0325, 0.7778], ["Si", 0.1754, 0.6777, 0.9528], ["N", 0.6636, 0.4865, 0.6748], ["Ge", 0.094, 0.9993, 0.7819], ["Si", 0.0111, 0.1176, 0.8795], ["O", 0.6047, 0.5076, 0.8016], ["O", 0.0974, 0.6288, 0.6728], ["O", 0.3608, 0.8755, 0.8713], ["O", 0.7377, 0.5017, 0.9161], ["O", 0.8927, 0.3627, 0.9156], ["Ge", 0.4685, 0.8653, 0.759], ["N", 0.8035, 0.6506, 0.6235], ["O", 0.8971, 0.6398, 0.7056], ["O", 0.1612, 0.2269, 0.8609], ["O", 0.8452, 0.5857, 0.7761], ["N", 0.5057, 0.213, 0.7852], ["Si", 0.7573, 0.6467, 0.6944], ["N", 0.071, 0.0519, 0.8171], ["O", 0.3752, 0.3191, 0.9095], ["N", 0.3031, 0.1562, 0.6224], ["O", 0.1767, 0.3375, 0.6202], ["N", 0.6847, 0.3551, 0.6232], ["N", 0.9741, 0.7625, 0.9168], ["Ge", 0.8239, 0.2388, 0.8425], ["Si", 0.1019, 0.5049, 0.8228], ["Ge", 0.6688, 0.3212, 0.6893], ["O", 0.5452, 0.7661, 0.7468], ["Ge", 0.3975, 0.1886, 0.9279], ["O", 0.1294, 0.3036, 0.9643], ["Si", 0.7015, 0.7831, 0.7437], ["Ge", 0.0904, 0.9164, 0.9347], ["O", 0.3095, 0.6727, 0.6236], ["Si", 0.5381, 0.6402, 0.9427], ["Ge", 0.7333, 0.3506, 0.9287]]}, "definitions": "The barrier for holes is the channel's valence edge less the insulator's, and that for electrons is the insulator's conduction edge less the channel's. By our own rule, the glass's valence edge passes over one filled level for every 20 anions, which in oxides usually puts it 0.2 to 0.7 eV under the highest, and with nitrogen can put it further. Its conduction edge passes over up to as many empty levels that are spread over fewer than ten atoms.", "run_times": ["r²SCAN and HSE06 on the channel's crystal (8 atoms): 8 s on 16 vCPUs (Intel Xeon).", "melt, quench and vibrations of the glass with PET-MAD, 6 runs (115 atoms): 1,892 to 2,692 s each on 4 vCPUs (AMD EPYC).", "r²SCAN relaxation of the glass in the DFT code, 4 runs (115 atoms): 152 to 1,312 s each on 16 vCPUs (AMD EPYC, Intel Xeon).", "levels of the glass in the DFT code, once with HSE06 and twice with dielectric-dependent PBE0, 4 runs (115 atoms): 278 to 734 s each on 16 vCPUs (AMD EPYC, Intel Xeon).", "r²SCAN relaxation of the glass in the DFT code, with no result, 2 runs: 545 to 793 s each on 16 vCPUs (AMD EPYC, Intel Xeon).", "melt and quench of the insulator on the channel with PET-MAD, 10 runs (288 atoms): 739 to 2,581 s each on 16 vCPUs (AMD EPYC, Intel Xeon).", "r²SCAN relaxation of the stack in the DFT code, 10 runs (384 atoms): 263 to 826 s each on 16 vCPUs (AMD EPYC, Intel Xeon)."]}